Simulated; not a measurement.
{"formula": "YRuRhSi2", "space_group": "I-4m2", "property": "relaxed structure and formation energy", "method": {"name": "r²SCAN", "program": "dft", "known_error": "On alloys and other crystals with few anions or none in our tests, it missed measured formation enthalpies by 0.05 eV per atom and volumes by 1.5% on average. Its competing phases and elements may have used one too. Put on one zero, their energies agreed within 0.13 meV per atom in nine of ten, but about one magnetic run in fifty ended in another state."}, "notes": ["A learned potential took the relaxation's first steps, and DFT finished it. No distortion of lower symmetry was looked for, except any that an order of spins or orbitals brings, so the crystal may be unstable against one.", "The hull is built from a list of measured and predicted phases of these elements, in the same method. Most of those were relaxed by a learned potential and then loosely by DFT, which in a few left the potential's cell as it was.", "In our tests the cohesive energies of 22 transition metals missed by 0.4 eV per atom on average, and a compound carries its elements' errors in proportion.", "The states at the Fermi level are averaged over about 0.1 eV.", "The formation energy is relative to hcp Y (ferromagnetic in r²SCAN, unlike the real metal; the moments lower that metal by about 40 meV per Y atom), hcp Ru, fcc Rh and diamond Si.", "Our list of phases has no other structure of this formula, so none was compared."], "structure": {"cell": {"a": 4.103, "c": 9.734}, "sites": [["Y", "2a", 0, 0, 0], ["Ru", "2c", 0, 0.5, 0.25], ["Rh", "2d", 0, 0.5, 0.75], ["Si", "4e", 0, 0, 0.3721]], "relaxed_in": "r²SCAN", "before_relaxation": {"source": "a calculated one from the Open Quantum Materials Database", "space_group": "I-4m2", "cell": {"a": 4.125, "c": 9.787}, "sites": [["Y", "2a", 0, 0, 0], ["Ru", "2c", 0, 0.5, 0.25], ["Rh", "2d", 0, 0.5, 0.75], ["Si", "4e", 0, 0, 0.3734]]}}, "values": {"formation_energy_eV_per_atom": -1.107, "energy_above_hull_meV_per_atom": 0, "cohesive_energy_eV_per_atom": 6.15, "band_gap_eV": 0.0, "states_at_fermi_level_per_eV_per_atom": 0.32, "unenhanced_sommerfeld_coefficient_mJ_per_K2_per_mol_of_atoms": 0.75, "density_g_per_cm3": 7.07, "volume_Å3_per_atom": 16.39, "magnetic_order": "none", "dimensions_of_bonding": 3, "is_polar": false, "nearest_neighbours_Å": {"Rh–Si": 2.37, "Ru–Si": 2.37, "Y–Si": 3.16}, "neighbours": {"Y": "8 Si at 3.16 Å, 4 Ru at 3.18 Å and 4 Rh at 3.18 Å [2 more Si at 3.62 Å]", "Ru": "4 Si at 2.37 Å, 4 Rh at 2.90 Å and 4 Y at 3.18 Å", "Rh": "4 Si at 2.37 Å, 4 Ru at 2.90 Å and 4 Y at 3.18 Å", "Si": "2 Ru at 2.37 Å, 2 Rh at 2.37 Å, 1 Si at 2.49 Å and 4 Y at 3.16 Å [1 more Y at 3.62 Å]"}, "lowest_mixture_of_other_formulas": [{"formula": "Y2RuRh3Si4", "space_group": "P-4m2", "share_of_atoms": 0.5, "formation_energy_eV_per_atom": -1.149, "structure_is_by_analogy": true}, {"formula": "Y2Ru3RhSi4", "space_group": "P-4m2", "share_of_atoms": 0.5, "formation_energy_eV_per_atom": -1.038, "structure_is_by_analogy": true}], "energy_above_that_mixture_meV_per_atom": -14}, "notes_on_the_results": {"notes": ["The relaxed crystal is itself among the listed phases, one built by analogy with a form of TbRuRhSi₂.", "No lower state came from starting with parallel or opposed spins."]}, "run_times": {"relaxation_and_ground_state": ["The learned potential PET-MAD, first guess at the structure, which DFT may not use (5 atoms): 8 s on 4 vCPUs (Intel Xeon).", "r²SCAN single point, 11 runs: from 6 s (5 atoms, 432 k-points, light settings) to 25 s (10 atoms, 216 k-points, spin-polarised, light settings) on 4 vCPUs (AMD EPYC), summing to 2.1 min.", "r²SCAN single point (10 atoms, 256 k-points, spin-polarised, light settings): 14 s on 16 vCPUs (AMD EPYC).", "r²SCAN relaxation (5 atoms, 512 k-points, 6 steps): 11 s on 4 vCPUs (AMD EPYC).", "r²SCAN single point with band energies (5 atoms, 512 k-points, bands at 284 k-points): 21 s on 4 vCPUs (AMD EPYC).", "Together these used 15 vCPU-minutes."]}}